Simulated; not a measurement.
{"formula": "NH4NaSO4·2H2O", "space_group": "P2_12_12_1", "property": "band gap", "method": {"name": "HSE06, without phonons or spin–orbit coupling, but for the values that name the coupling", "program": "dft"}, "notes": ["HSE06's band edges were sought on its k-mesh, at points where the ground state's bands lie at or near their edges, and where its own levels pointed to a narrower gap. So a place that symmetry doesn't fix is usually taken from those bands, and is only rough.", "Coordinates of k are in the reciprocal axes of the conventional cell."], "values": {"band_gap_eV": 7.03, "gap_type": "indirect", "valence_top_at": "near k = (0.28, 0, 0)", "conduction_bottom_at": "Γ", "least_direct_gap_eV": 7.07, "least_direct_gap_at": "Γ", "band_gap_with_spin_orbit_eV": 7.03}, "structure": {"cell": {"a": 6.193, "b": 8.011, "c": 12.637}, "sites": [["Na", "4a", 0.0813, 0.2315, 0.4873], ["N", "4a", 0.1362, 0.1451, 0.1568], ["H", "4a", -0.0011, 0.7203, 0.3418], ["H", "4a", 0.1267, 0.6001, 0.824], ["H", "4a", 0.1385, 0.077, 0.0876], ["H", "4a", 0.1407, 0.0665, 0.2215], ["H", "4a", 0.1601, 0.4724, 0.9133], ["H", "4a", 0.2066, 0.7675, 0.1981], ["H", "4a", 0.2324, 0.4066, 0.6527], ["H", "4a", 0.2339, 0.7746, 0.6578], ["S", "4a", 0.1235, 0.1071, 0.884], ["O", "4a", 0.0731, 0.5828, 0.6828], ["O", "4a", 0.1088, 0.2668, 0.9403], ["O", "4a", 0.1406, 0.9677, 0.9607], ["O", "4a", 0.1718, 0.592, 0.8977], ["O", "4a", 0.1833, 0.8939, 0.3133], ["O", "4a", 0.1955, 0.6985, 0.1347]], "relaxed_in": "r²SCAN+rVV10", "starting_structure": "a calculated one from the Materials Project"}, "ground_state": {"method": "r²SCAN+rVV10", "program": "dft", "energy_above_hull_meV_per_atom": 1, "band_gap_eV": 5.71, "magnetic_order": "none"}, "notes_on_the_results": {"notes": ["At their nearest, the two edges' k-points lie 0.29 Å⁻¹ apart.", "Spin–orbit coupling doesn't change the gap in r²SCAN on this structure, and so is taken not to change HSE06's."], "on_the_method": {"known_error": "In our tests on 19 crystals other than halides to which it gave over 6 eV, HSE06 missed the measured gap, mostly an edge of absorption, by 0.65 eV on average, and was usually too narrow."}}, "run_times": {"this_property": ["HSE06 single point with band energies (68 atoms, 12 k-points, bands at 7 k-points): 2.3 min on 16 vCPUs (AMD EPYC).", "r²SCAN single point, 2 runs (68 atoms): 16 s (18 k-points) and 27 s (72 k-points) on 16 vCPUs (AMD EPYC).", "r²SCAN single point with band energies, 2 runs (68 atoms, 18 k-points): 22 s (bands at 11 k-points) and 46 s (bands at 43 k-points) on 16 vCPUs (AMD EPYC).", "r²SCAN+SOC single point with band energies (68 atoms, 18 k-points, with a search for the band edges over many further k-points): 3.8 min on 16 vCPUs (AMD EPYC).", "Together these used 2.1 vCPU-hours.", "Of these, the runs added for a study of the band edges with spin–orbit coupling (methods run: r²SCAN, r²SCAN+SOC) used 91 vCPU-minutes.", "A calculation may also rest on runs that weren't added for it."]}}